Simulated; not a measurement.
{"formula": "Y3In", "space_group": "I4/mmm", "property": "magnetic ground state among collinear orders", "method": {"name": "r²SCAN", "program": "dft", "known_error": "On metals with no moment on V to Ni or in an f shell in our tests, it told rightly whether a magnet has a net moment or is an antiferromagnet in 4 of 7, gave moments to 7 of 18 that have no magnetic order, and made weak magnets' moments several times too large. Its competing phases and elements may have used any of our builds. Put on one zero, their energies agreed within 0.13 meV per atom in nine of ten, but about one magnetic run in fifty ended in another state."}, "notes": ["The moments are spins alone, and a site's is that within a sphere whose radius is about 0.4 of its atom's shortest bond.", "A label such as Y1 counts that element's sites, in the structure's order.", "r²SCAN can give a metal moments that are too large, or that the real one lacks, and can choose the wrong order."], "caution": "Some of these results are doubtful; see the notes after them.", "values": {"magnetic_order": "antiferromagnetic", "kind_of_order_is_decided_in_this_method": true, "net_moment_μB_per_formula_unit": 0.0, "site_moments_μB": {"Y1": 0.12, "Y2": -0.1, "Y3": [0.35, -0.35], "In": [0.03, -0.03]}, "list_of_orders": [{"order": "the ground state's order (spins opposed in all of the Y3–Y3 pairs at 4.92 Å)", "energy_meV_per_magnetic_atom": -8.3}, {"order": "parallel spins", "energy_meV_per_magnetic_atom": 0}, {"order": "spins opposed in none of the Y1–Y1 pairs at 3.39 Å, none of the Y2–Y2 pairs at 3.39 Å and all of the Y1–Y2 pairs at 5.02 Å", "energy_meV_per_magnetic_atom": 9.2}]}, "structure": {"cell": {"a": 4.828, "c": 19.896}, "sites": [["Y", "4c", 0, 0.5, 0], ["Y", "4d", 0, 0.5, 0.25], ["Y", "4e", 0, 0, 0.1216], ["In", "4e", 0, 0, 0.3756]], "relaxed_in": "r²SCAN", "starting_structure": "a calculated one from the Alexandria database"}, "ground_state": {"method": "r²SCAN", "program": "dft", "energy_above_hull_meV_per_atom": 62}, "notes_on_the_results": {"notes": ["By their coarse meshes of k-points, the list's energies can be several meV off.", "Another structure of this formula, one from the Materials Project in space group P6_3/mmc, lies 42 meV per atom below the crystal.", "Spins are opposed in 1/5 of the Y3–Y3 pairs at 4.83 Å and in all at 6.15 Å. The spins form alternating (001) layers, 4.8 to 5.1 Å apart.", "This is the lowest state found from 21 collinear starts. The list's distances and energies, per magnetic atom, are from rougher runs with fewer k-points, on the structure relaxed from parallel spins. With the two compared states relaxed and with the full k-points, this state lies 12.1 meV per magnetic atom below parallel spins. The list leaves out further states, from +10.2 up. The atoms that count as magnetic here are 1/3 of the Y.", "In its magnetic order, a distortion shifts atoms by up to 0.01 Å, which is averaged out in the structure that is given."]}}